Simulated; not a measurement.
{"material": "amorphous GaTbO₃ on monolayer WSe₂", "family": "amorphous insulators on monolayer channels", "design": {"channel": "WSe2", "host": "Ga", "guest": "Tb", "share": 0.5, "nitrogen": 0}, "what": "one periodic stack of amorphous GaTbO₃ and monolayer WSe₂, with two interfaces", "formula": "Ga26Tb26W12H8O82Se24", "method": "A stack is periodic, with one perfect trigonal prismatic sheet of 12 formula units between the two faces of a film of the insulator. The film was melted and quenched alone by the learned potential PET-MAD, with every mass set to 25 u, and four hydrogens on each face, which extra anions balance (two H₂O in an oxide). Restraints kept it within 21 Å, the anions apart, and each hydrogen on an anion near its face. That potential, with D3's dispersion, laid the sheet on the film and set the stack's height. Then r²SCAN+rVV10 relaxed its atoms for up to about eight steps at Γ, and r²SCAN at one other k-point lined up the sheet and the film's middle by the potentials at their atoms. The insulator's edges are medians over 6 cells of the glass alone, which PET-MAD quenched and r²SCAN relaxed. They are from PBE0 with 1/ε∞ of exact exchange, in one snapshot of PET-MAD's zero-point and 300 K vibrations. The sheet is cut from the 2H crystal, as r²SCAN+rVV10 relaxes that. Its edges are the free sheet's in HSE06, each moved as spin–orbit coupling moves r²SCAN's. The code is our DFT code, but for the crystal, the spin–orbit shifts and the glass's ε∞, which are VASP's.", "check_against_measurements": {"summary": "This method failed its check, against 20 barriers for holes by photoemission on MoS₂ and WS₂ of one or more layers. A change of insulator was 1.31 eV off (root mean square), where 0.5 was allowed and predicting no change gives 1.28. The values were 1.0 eV off, and the worst, one each of TiO₂ and ZnO, 2.5 eV. Three changes of channel on silica were 0.95 eV off, against 0.57. Six conduction edges by internal photoemission were from 0.4 eV too low to 1.4 eV too high. These figures are from before hydrogen was tethered to the anions in the melt. The channel's gap, which the barrier for electrons subtracts, is unchecked, as are the density, the permittivity and the bonds.", "properties": {}}, "known_limit": "Where our DFT code holds a lanthanide's 4f shell in the core, it uses pslibrary's PAW files with an added f projector. That projector was set by agreement with VASP, so a repeat in VASP isn't wholly independent.", "caveats": ["The barriers rest on the dipoles of the film's faces, which the potential and the assumed amount of hydrogen set, and the standard errors leave that out. The potential feels no long-range field, and nothing keeps a film unpolarised. So a stack's barriers are for the film's middle, between faces whose own can differ by 2 eV. An insulator that is grown on a sheet may meet it quite differently, and its screening of the sheet's gap isn't included.", "A stack has a gap if r²SCAN gives it over 0.3 eV at its one k-point. The others are averaged in, and the mean is unsound if they are the majority.", "The learned potential treated Tb as Y. DFT has Tb with its 4f shell in the core, so the edges leave out any 4f levels.", "By our own rule, a cell is partly crystallised if its cations' strongest Bragg peak is over half a perfect crystal's. Glassy ones have 0.15 to 0.4 of it, and some lie between.", "The hybrid's gaps of these glasses can miss those of real films by about 2 eV either way. Silica's is 9.9 eV against a measured 8.9 (Afanas'ev and Stesmans, 2000).", "The quick quench leaves defects in some films, such as molecules of water, or silicon with under four anions."], "this_stack": {"electron_barrier_ev": 0.94, "hole_barrier_ev": 2.492, "r2scan_gap_at_one_k_point_ev": 2.236}, "mean_of_all_stacks": {"electron_barrier_ev": 1.194, "hole_barrier_ev": 2.238, "percent_with_a_gap": 100.0}, "partly_crystallised": false, "strongest_bragg_peak_of_the_cations": 0.214, "closest_pair_across_without_hydrogen": {"atoms": "Se–O", "angstrom": 2.83}, "hydrogens_on_no_anion": 0, "oxygens_with_two_or_more_hydrogens": 0, "quench_ps": 15.0, "structure_from_learned_potential": {"lattice_angstrom": [[11.424, 0.0, 0.0], [-5.712, 9.894, 0.0], [0.0, 0.0, 26.298]], "sites_fractional": [["W", 0.1883, 0.6741, 0.0629], ["Se", 0.8525, 0.3397, 0.001], ["Se", 0.8539, 0.3424, 0.1273], ["W", 0.3534, 0.0082, 0.064], ["Se", 0.0203, 0.6741, 0.9998], ["Se", 0.0205, 0.6726, 0.1246], ["W", 0.187, 0.1749, 0.0636], ["Se", 0.8563, 0.8424, 0.001], ["Se", 0.8551, 0.8407, 0.1261], ["W", 0.353, 0.5076, 0.0633], ["Se", 0.0195, 0.174, 0.0004], ["Se", 0.0207, 0.1747, 0.1273], ["W", 0.5191, 0.8408, 0.0641], ["Se", 0.1863, 0.5067, 1.0], ["Se", 0.1875, 0.5082, 0.1267], ["W", 0.5191, 0.3406, 0.0634], ["Se", 0.1882, 0.0089, 0.0001], ["Se", 0.1863, 0.0081, 0.1272], ["W", 0.687, 0.6754, 0.0629], ["Se", 0.3533, 0.3409, 0.9999], ["Se", 0.3533, 0.3416, 0.1268], ["W", 0.8546, 0.0083, 0.0642], ["Se", 0.5195, 0.6753, 0.0003], ["Se", 0.5205, 0.6742, 0.1267], ["W", 0.686, 0.1753, 0.065], ["Se", 0.3545, 0.8422, 0.0003], ["Se", 0.3525, 0.8405, 0.127], ["W", 0.8522, 0.5065, 0.0629], ["Se", 0.5208, 0.1742, 0.0007], ["Se", 0.5189, 0.1752, 0.1276], ["W", 0.0226, 0.8423, 0.0632], ["Se", 0.6861, 0.5076, 0.9999], ["Se", 0.6863, 0.5093, 0.1258], ["W", 0.0204, 0.3411, 0.0639], ["Se", 0.6866, 0.0093, 0.0025], ["Se", 0.6868, 0.007, 0.1277], ["O", 0.4531, 0.0195, 0.5767], ["Ga", 0.4933, 0.3153, 0.381], ["O", 0.649, 0.2808, 0.497], ["O", 0.6599, 0.7406, 0.7336], ["O", 0.8147, 0.2303, 0.7983], ["Tb", 0.6761, 0.6371, 0.812], ["O", 0.9913, 0.0236, 0.3953], ["O", 0.9108, 0.5391, 0.8066], ["Tb", 0.5588, 0.0369, 0.6753], ["O", 0.5419, 0.3797, 0.3174], ["Tb", 0.7321, 0.4939, 0.4776], ["O", 0.0557, 0.7145, 0.3346], ["O", 0.0057, 0.093, 0.8576], ["Tb", 0.5266, 0.5086, 0.6986], ["O", 0.372, 0.1334, 0.4818], ["Ga", 0.1199, 0.6185, 0.6555], ["Ga", 0.1955, 0.7527, 0.3822], ["Tb", 0.751, 0.3677, 0.651], ["O", 0.5306, 0.2676, 0.64], ["O", 0.8712, 0.7918, 0.5956], ["O", 0.7208, 0.1755, 0.6089], ["O", 0.9718, 0.9175, 0.7027], ["O", 0.1313, 0.8698, 0.544], ["O", 0.1614, 0.4159, 0.4516], ["Tb", 0.7925, 0.6888, 0.2638], ["O", 0.6623, 0.6379, 0.5101], ["O", 0.1268, 0.151, 0.4935], ["O", 0.6926, 0.484, 0.8602], ["O", 0.0768, 0.5443, 0.3889], ["O", 0.5153, 0.6684, 0.8456], ["Tb", 0.1407, 0.9111, 0.2929], ["Tb", 0.318, 0.5936, 0.8085], ["Ga", 0.8412, 0.6255, 0.6085], ["Tb", 0.0047, 0.2764, 0.8357], ["O", 0.7191, 0.7941, 0.2249], ["Ga", 0.0771, 0.6074, 0.7761], ["O", 0.3409, 0.9666, 0.2625], ["O", 0.8449, 0.0504, 0.2917], ["Tb", 0.397, 0.6939, 0.6068], ["O", 0.0556, 0.2724, 0.3451], ["Ga", 0.2328, 0.2883, 0.3341], ["O", 0.7544, 0.0202, 0.7094], ["O", 0.8954, 0.047, 0.6025], ["Ga", 0.6637, 0.3362, 0.2926], ["O", 0.2323, 0.0433, 0.6262], ["O", 0.9516, 0.5684, 0.5065], ["O", 0.9551, 0.3012, 0.6728], ["Tb", 0.3696, 0.9565, 0.7945], ["Ga", 0.0248, 0.4979, 0.5519], ["Ga", 0.1446, 0.4351, 0.3798], ["Tb", 0.4968, 0.2309, 0.5562], ["O", 0.8336, 0.1834, 0.4213], ["O", 0.6331, 0.165, 0.2892], ["Ga", 0.0706, 0.7472, 0.4916], ["Ga", 0.8554, 0.1989, 0.7314], ["O", 0.2493, 0.9423, 0.3717], ["Ga", 0.3627, 0.1744, 0.6704], ["O", 0.1042, 0.4593, 0.775], ["Tb", 0.7897, 0.8701, 0.6599], ["O", 0.2045, 0.4347, 0.8684], ["O", 0.1771, 0.9552, 0.7748], ["O", 0.4069, 0.6046, 0.4513], ["Tb", 0.6352, 0.9918, 0.5534], ["O", 0.9656, 0.5482, 0.6121], ["Ga", 0.7021, 0.8778, 0.2806], ["Ga", 0.7025, 0.9997, 0.4336], ["O", 0.3782, 0.0434, 0.7084], ["O", 0.2345, 0.7313, 0.8067], ["Tb", 0.0173, 0.9986, 0.7799], ["Ga", 0.5717, 0.7182, 0.4849], ["Ga", 0.9862, 0.0525, 0.3262], ["O", 0.7347, 0.4684, 0.2405], ["Tb", 0.3376, 0.3611, 0.4703], ["Tb", 0.4877, 0.694, 0.3657], ["O", 0.7056, 0.2423, 0.7157], ["O", 0.6138, 0.4655, 0.7622], ["O", 0.6656, 0.8121, 0.4281], ["Tb", 0.1765, 0.372, 0.7088], ["O", 0.3548, 0.7705, 0.3631], ["O", 0.8656, 0.8235, 0.8263], ["Tb", 0.8452, 0.7997, 0.3937], ["O", 0.8038, 0.1804, 0.8904], ["O", 0.5324, 0.1764, 0.3886], ["Ga", 0.2527, 0.6072, 0.475], ["Tb", 0.9777, 0.2161, 0.4785], ["O", 0.5248, 0.8451, 0.2826], ["O", 0.1611, 0.1292, 0.298], ["Ga", 0.8473, 0.9418, 0.869], ["Ga", 0.6394, 0.882, 0.7553], ["O", 0.3089, 0.4752, 0.3472], ["O", 0.3233, 0.3022, 0.6894], ["Ga", 0.2715, 0.9275, 0.5878], ["O", 0.9343, 0.8662, 0.3146], ["O", 0.5063, 0.7739, 0.5355], ["Ga", 0.5746, 0.5364, 0.5681], ["O", 0.2165, 0.5345, 0.6519], ["O", 0.8275, 0.396, 0.3289], ["Tb", 0.1462, 0.8908, 0.6954], ["O", 0.7053, 0.4783, 0.5698], ["O", 0.3698, 0.5258, 0.7424], ["O", 0.4903, 0.897, 0.7463], ["Ga", 0.929, 0.5513, 0.3622], ["O", 0.5674, 0.0037, 0.4722], ["O", 0.5324, 0.6059, 0.6219], ["Tb", 0.8078, 0.1902, 0.3389], ["O", 0.6414, 0.9822, 0.3659], ["Ga", 0.5283, 0.1368, 0.4564], ["O", 0.2503, 0.7929, 0.6338], ["O", 0.5779, 0.8822, 0.6306], ["O", 0.5474, 0.1517, 0.8208], ["Ga", 0.5732, 0.8296, 0.8767], ["O", 0.0635, 0.6668, 0.7124], ["O", 0.5378, 0.4282, 0.4354], ["O", 0.8307, 0.5965, 0.4046], ["O", 0.6767, 0.7344, 0.3282], ["O", 0.498, 0.9331, 0.8683], ["O", 0.7529, 0.5591, 0.6684], ["O", 0.2079, 0.7407, 0.455], ["O", 0.0016, 0.7782, 0.232], ["O", 0.7103, 0.9524, 0.8203], ["O", 0.9952, 0.8433, 0.4625], ["O", 0.97, 0.3168, 0.5526], ["O", 0.7177, 0.8675, 0.9165], ["O", 0.4271, 0.3817, 0.5442], ["Tb", 0.4673, 0.9913, 0.3338], ["Ga", 0.6632, 0.0913, 0.8422], ["O", 0.0195, 0.1947, 0.7582], ["O", 0.211, 0.594, 0.543], ["Tb", 0.9747, 0.9593, 0.5406], ["O", 0.3003, 0.2454, 0.392], ["O", 0.8127, 0.0078, 0.5012], ["Tb", 0.6942, 0.347, 0.7924], ["Ga", 0.8987, 0.2075, 0.6116], ["Tb", 0.1823, 0.039, 0.4322], ["H", 0.7949, 0.4552, 0.2187], ["H", 0.3971, 0.0142, 0.234], ["H", 0.4801, 0.8068, 0.2508], ["H", 0.0279, 0.7409, 0.2043], ["H", 0.783, 0.1447, 0.9246], ["H", 0.6827, 0.4686, 0.8963], ["H", 0.2472, 0.4282, 0.8988], ["H", 0.9057, 0.5814, 0.8375]]}, "structure_after_r2scan": {"lattice_angstrom": [[11.424, 0.0, 0.0], [-5.712, 9.894, 0.0], [0.0, 0.0, 26.298]], "sites_fractional": [["W", 0.2494, 0.6957, 0.0645], ["Se", 0.9144, 0.3606, 0.0015], ["Se", 0.9159, 0.3632, 0.1289], ["W", 0.4152, 0.0285, 0.0652], ["Se", 0.0825, 0.6952, 0.0007], ["Se", 0.0825, 0.6952, 0.127], ["W", 0.2481, 0.1949, 0.0648], ["Se", 0.915, 0.8632, 0.0007], ["Se", 0.9152, 0.862, 0.1279], ["W", 0.4143, 0.5268, 0.0648], ["Se", 0.0814, 0.1952, 0.0013], ["Se", 0.082, 0.1951, 0.1287], ["W", 0.5807, 0.861, 0.0655], ["Se", 0.2481, 0.5279, 0.0014], ["Se", 0.2485, 0.5286, 0.1282], ["W", 0.5806, 0.3614, 0.0649], ["Se", 0.2493, 0.029, 0.0011], ["Se", 0.2472, 0.0277, 0.1283], ["W", 0.7476, 0.6973, 0.0641], ["Se", 0.4145, 0.3606, 0.001], ["Se", 0.4142, 0.3608, 0.1287], ["W", 0.9154, 0.0288, 0.0652], ["Se", 0.5784, 0.6939, 0.0016], ["Se", 0.5799, 0.6935, 0.1283], ["W", 0.7481, 0.1961, 0.0661], ["Se", 0.4158, 0.8624, 0.0013], ["Se", 0.4145, 0.8613, 0.1289], ["W", 0.9158, 0.5282, 0.0642], ["Se", 0.5819, 0.1953, 0.0018], ["Se", 0.5808, 0.1959, 0.1291], ["W", 0.0814, 0.8621, 0.0641], ["Se", 0.7478, 0.5288, 0.0013], ["Se", 0.7501, 0.5311, 0.1269], ["W", 0.0811, 0.3613, 0.0651], ["Se", 0.7477, 0.0294, 0.0034], ["Se", 0.7483, 0.0276, 0.1293], ["O", 0.4432, 0.0156, 0.5781], ["Ga", 0.4678, 0.2931, 0.3893], ["O", 0.6381, 0.271, 0.4993], ["O", 0.6445, 0.7333, 0.7331], ["O", 0.7999, 0.2192, 0.7987], ["Tb", 0.6641, 0.6309, 0.8108], ["O", 0.9841, 0.019, 0.3939], ["O", 0.9003, 0.5293, 0.8095], ["Tb", 0.5459, 0.0344, 0.6749], ["O", 0.463, 0.3333, 0.3219], ["Tb", 0.7145, 0.4865, 0.4799], ["O", 0.0124, 0.7313, 0.3473], ["O", 0.9956, 0.087, 0.8572], ["Tb", 0.5114, 0.4991, 0.6982], ["O", 0.3627, 0.1249, 0.4827], ["Ga", 0.1068, 0.6132, 0.6554], ["Ga", 0.1713, 0.7453, 0.3795], ["Tb", 0.74, 0.3664, 0.6533], ["O", 0.5189, 0.267, 0.6428], ["O", 0.8621, 0.7869, 0.5934], ["O", 0.7065, 0.1756, 0.6092], ["O", 0.9534, 0.9103, 0.6998], ["O", 0.1257, 0.8736, 0.5393], ["O", 0.142, 0.4207, 0.4471], ["Tb", 0.7844, 0.6985, 0.258], ["O", 0.6472, 0.6327, 0.511], ["O", 0.1121, 0.1509, 0.4939], ["O", 0.6744, 0.4758, 0.8606], ["O", 0.0589, 0.5404, 0.3712], ["O", 0.5052, 0.658, 0.8472], ["Tb", 0.1252, 0.9208, 0.2948], ["Tb", 0.3085, 0.593, 0.8099], ["Ga", 0.8292, 0.6202, 0.6073], ["Tb", 0.9922, 0.2701, 0.8374], ["O", 0.7222, 0.8179, 0.2215], ["Ga", 0.064, 0.6031, 0.7765], ["O", 0.3129, 0.9412, 0.2623], ["O", 0.8314, 0.0645, 0.2944], ["Tb", 0.3851, 0.6912, 0.6062], ["O", 0.0471, 0.2698, 0.3437], ["Ga", 0.2608, 0.2972, 0.3321], ["O", 0.7421, 0.0131, 0.7088], ["O", 0.8622, 0.0349, 0.5989], ["Ga", 0.6105, 0.3261, 0.2928], ["O", 0.2238, 0.0405, 0.6249], ["O", 0.9356, 0.5632, 0.5082], ["O", 0.9409, 0.2939, 0.6725], ["Tb", 0.3539, 0.9524, 0.7934], ["Ga", 0.0128, 0.4933, 0.5518], ["Ga", 0.1353, 0.4342, 0.3739], ["Tb", 0.4844, 0.2278, 0.5577], ["O", 0.8132, 0.1791, 0.419], ["O", 0.5975, 0.1613, 0.2888], ["Ga", 0.0496, 0.7405, 0.4909], ["Ga", 0.8416, 0.1912, 0.7316], ["O", 0.239, 0.9419, 0.3709], ["Ga", 0.349, 0.1688, 0.6711], ["O", 0.0927, 0.4564, 0.7748], ["Tb", 0.7643, 0.8527, 0.6576], ["O", 0.1975, 0.4274, 0.8673], ["O", 0.1595, 0.9492, 0.7722], ["O", 0.3931, 0.6028, 0.4512], ["Tb", 0.6283, 0.9895, 0.5538], ["O", 0.953, 0.5427, 0.6119], ["Ga", 0.7028, 0.8883, 0.2808], ["Ga", 0.6906, 0.9921, 0.4319], ["O", 0.3634, 0.0369, 0.7086], ["O", 0.2212, 0.7286, 0.8064], ["Tb", 0.9987, 0.9918, 0.7774], ["Ga", 0.5612, 0.715, 0.4832], ["Ga", 0.9841, 0.0796, 0.3276], ["O", 0.6542, 0.461, 0.244], ["Tb", 0.3184, 0.3622, 0.472], ["Tb", 0.4807, 0.6994, 0.3633], ["O", 0.6937, 0.2364, 0.7171], ["O", 0.6063, 0.4585, 0.7604], ["O", 0.6555, 0.8041, 0.4255], ["Tb", 0.1633, 0.3686, 0.7095], ["O", 0.3297, 0.7582, 0.3607], ["O", 0.8576, 0.8137, 0.826], ["Tb", 0.8411, 0.7961, 0.3872], ["O", 0.7903, 0.1739, 0.8907], ["O", 0.5269, 0.1695, 0.391], ["Ga", 0.2381, 0.6057, 0.4728], ["Tb", 0.9637, 0.2168, 0.4753], ["O", 0.518, 0.8422, 0.2828], ["O", 0.1583, 0.1367, 0.2984], ["Ga", 0.8434, 0.9316, 0.8699], ["Ga", 0.627, 0.8768, 0.755], ["O", 0.3054, 0.4764, 0.3471], ["O", 0.3074, 0.2951, 0.6898], ["Ga", 0.2598, 0.9241, 0.5857], ["O", 0.919, 0.887, 0.3062], ["O", 0.4999, 0.7701, 0.5357], ["Ga", 0.56, 0.533, 0.5688], ["O", 0.2036, 0.5295, 0.6515], ["O", 0.7834, 0.3993, 0.3253], ["Tb", 0.1282, 0.8837, 0.6931], ["O", 0.6881, 0.4711, 0.5713], ["O", 0.359, 0.5207, 0.7437], ["O", 0.4783, 0.893, 0.7464], ["Ga", 0.8998, 0.5465, 0.361], ["O", 0.5543, 0.9906, 0.4722], ["O", 0.5279, 0.6104, 0.6229], ["Tb", 0.777, 0.1942, 0.3383], ["O", 0.6206, 0.9715, 0.365], ["Ga", 0.5185, 0.126, 0.459], ["O", 0.2329, 0.7865, 0.6314], ["O", 0.5643, 0.8777, 0.631], ["O", 0.5337, 0.1418, 0.8223], ["Ga", 0.5699, 0.8221, 0.8769], ["O", 0.0499, 0.6603, 0.7123], ["O", 0.5182, 0.4172, 0.4394], ["O", 0.8031, 0.5825, 0.4074], ["O", 0.6677, 0.7292, 0.3239], ["O", 0.4892, 0.9208, 0.8684], ["O", 0.744, 0.5624, 0.6681], ["O", 0.1788, 0.7252, 0.4514], ["O", 0.9974, 0.7648, 0.2351], ["O", 0.7015, 0.9422, 0.82], ["O", 0.9724, 0.8354, 0.4626], ["O", 0.9569, 0.3118, 0.5518], ["O", 0.7144, 0.8602, 0.9171], ["O", 0.4102, 0.3782, 0.5464], ["Tb", 0.4435, 0.9806, 0.3336], ["Ga", 0.6501, 0.0802, 0.8425], ["O", 0.0062, 0.1912, 0.7586], ["O", 0.1988, 0.5898, 0.5412], ["Tb", 0.9535, 0.9537, 0.5372], ["O", 0.2791, 0.2375, 0.3982], ["O", 0.8004, 0.0041, 0.497], ["Tb", 0.6815, 0.3393, 0.7951], ["Ga", 0.8825, 0.2027, 0.6112], ["Tb", 0.1684, 0.0317, 0.4355], ["H", 0.6632, 0.4311, 0.2101], ["H", 0.3661, 0.9658, 0.2317], ["H", 0.4747, 0.8008, 0.2511], ["H", 0.0316, 0.7204, 0.2137], ["H", 0.774, 0.1356, 0.9245], ["H", 0.6722, 0.4653, 0.8968], ["H", 0.247, 0.4167, 0.894], ["H", 0.894, 0.5772, 0.8386]]}, "definitions": "The barrier for holes is the channel's valence edge less the insulator's, and that for electrons is the insulator's conduction edge less the channel's. By our own rule, the glass's valence edge passes over one filled level for every 20 anions, which in oxides usually puts it 0.2 to 0.7 eV under the highest, and with nitrogen can put it further. Its conduction edge passes over up to as many empty levels that are spread over fewer than ten atoms.", "run_times": ["r²SCAN and HSE06 on the channel in our DFT code, 2 runs (3 to 12 atoms): 24 to 45 s each on 16 vCPUs (AMD EPYC, Intel Xeon).", "melt, quench and vibrations of the glass with PET-MAD, 6 runs (110 atoms): 2,431 to 2,535 s each on 4 vCPUs (AMD EPYC).", "r²SCAN relaxation of the glass in our DFT code, 6 runs (110 atoms): 120 to 667 s each on 16 vCPUs (AMD EPYC).", "levels of the glass in our DFT code, once with HSE06 and twice with dielectric-dependent PBE0, 6 runs (110 atoms): 600 to 714 s each on 16 vCPUs (AMD EPYC, Intel Xeon).", "melt and quench of the film with PET-MAD, 16 runs (142 atoms): 2,154 to 3,027 s each on 4 vCPUs (AMD EPYC).", "relaxation of the sheet on the film with PET-MAD and D3, 16 runs (178 atoms): 396 to 761 s each on 4 vCPUs (AMD EPYC).", "r²SCAN+rVV10 relaxation of the stack in our DFT code, 15 runs (178 atoms): 100 to 294 s each on 16 vCPUs (AMD EPYC, Intel Xeon).", "r²SCAN+rVV10 relaxation of the stack in our DFT code, with no result as it stopped with an error, 2 runs: 269 to 291 s each on 16 vCPUs (AMD EPYC)."]}